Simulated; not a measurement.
{"formula": "NdTe3", "space_group": "Cmcm", "property": "Seebeck coefficient against doping and temperature", "of": {"carriers": "holes"}, "method": {"name": "Boltzmann equation at a constant relaxation time, on HSE06's bands without spin–orbit coupling, as our own script fitted them to its levels and r²SCAN's", "program": "Our DFT code and BoltzTraP2 26.3.1", "known_error": "In our tests on five undoped semimetals at 300 K, it had the wrong sign in two, and missed the measured coefficients by 8 to 79 μV/K, while it gave another, Fe₂VAl, a false gap of about 1 eV. In later tests with our DFT code on ScAs and WSi₂, whose bands overlap by over 1 eV, it had the right signs, and missed their small coefficients by up to 7 μV/K. Our only test on a doped crystal whose bands overlap by over 0.1 eV in r²SCAN was Cu₃SbSe₄, which is really a semiconductor, and there it missed measured coefficients by up to 370 μV/K. Those tests were with spin–orbit coupling."}, "notes": ["Each mass is that of one parabolic band with as many holes and the same conductivity or Seebeck coefficient. Those are of the holes alone, and count the undoped crystal's own among them. The Seebeck mass is null where no such band was found.", "While one sign of carrier conducts, the coefficient depends on how the relaxation time changes with energy, and not on its length. The second set of values has scattering in proportion to the density of states, which in doped crystals missed measurements by more, nearly always falling short, and sometimes had the wrong sign. Among undoped semimetals it had the measured sign in CoSi, NbP, NbAs, TaAs and ScAs, but on r²SCAN's bands not in Fe₂VAl.", "Doping only moves the Fermi level in the static crystal's bands, which is crude at 10²¹ per cm³. Phonon drag and polarons are left out, and whether the crystal can be so doped or so heated isn't calculated.", "The remaining notes are on the crystal's structure and ground state.", "Nd is calculated as trivalent, with its 4f electrons held in the core, so their moment and levels are left out. Its PAW file is pslibrary's, regenerated with an added f projector that was set by agreement with VASP.", "The ground state's values with spin–orbit coupling are our DFT code's without it, plus the changes that VASP finds in r²SCAN, since our DFT code can't add it with our PAW files that hold 4f electrons in the core."], "caution": "Some of these results are doubtful; see the notes after them.", "structure": {"cell": {"a": 4.336, "b": 26.269, "c": 4.4}, "sites": [["Nd", "4c", 0, 0.169, 0.25], ["Te", "4c", 0, 0.2946, 0.25], ["Te", "4c", 0, 0.5713, 0.25], ["Te", "4c", 0, 0.9285, 0.25]], "relaxed_in": "r²SCAN+rVV10", "starting_structure": "a measured one from the Crystallography Open Database"}, "values": {"seebeck_coefficient_microvolt_per_K": null}, "ground_state": {"method": "r²SCAN+rVV10", "program": "our DFT code", "energy_above_hull_meV_per_atom": 0, "magnetic_order_without_4f_moments": "none"}, "notes_on_the_results": {"notes": ["The fit to HSE06's levels misses by more than our check allows. The interpolation misses further points by about 25 meV, which is more than our check allows. So the figures are only a guide, and aren't counted as this crystal's values.", "The bands are r²SCAN's, corrected by a fit to HSE06's own levels at 99 k-points. Near the edges the fit misses a point that is left out of it by about 52 meV, on average.", "The bands have an overlap of 4.64 eV, against an overlap of 4.29 eV in r²SCAN. A narrow gap or an overlap can change much with the method, and these results with it. The 4f electrons of Nd are held in the core. That leaves out their moments, which would scatter the carriers, and their levels, which may lie in the gap and trap them.", "Within 0.3 eV of their top, the valence bands have maxima at the zone-boundary point k = (0.5, 0.5, 0.5) (one valley). Here k is in the reciprocal axes of the conventional cell. Near the conduction band's bottom the fit misses one of HSE06's own levels by 47 meV. Valleys with a barrier of under 15 meV between them count as one.", "These bands leave out spin–orbit coupling, which our DFT code can't give with the PAW files that we made to hold 4f in the core. It would change the coefficient wherever it splits or moves a band's edge. In VASP's r²SCAN, the bands have an overlap of 4.12 eV with it, and an overlap of 4.36 eV without.", "BoltzTraP2 interpolated the bands from 810 k-points that symmetry leaves distinct, and misses further points in and around the overlap by about 25 meV.", "If the real crystal has a gap, even HSE06 may leave it too narrow or closed, since the structure was relaxed without one, which can move the bonds that set it.", "The undoped crystal's own electrons and holes change the coefficient by 10 μV/K or more up to 10²⁰ per cm³ at 300 K, up to 10²⁰ at 600 K and up to 10²¹ at 900 K, and the second set's often at heavier doping and lower temperature too. Those values, of which some even have their sign reversed, hang on the overlap, and on giving electrons and holes the same relaxation time.", "The undoped values hang on the overlap, and the coefficient above all on the assumption that electrons and holes have the same relaxation time.", "The values without an axis are for grains of all orientations side by side. It can conduct under 5% as well along b as it does at best, so the coefficient there is of little use, and a few carriers of the other sign can set it.", "The highest power factor is sought among the dopings of 10¹⁷ to 10²¹ per cm³ that give the coefficient the carriers' own sign, and leave the Fermi level within 0.5 eV of the overlap. At 600 K it is still rising at one of those limits. At 900 K there is no such doping. At 300 and 600 K its coefficient is under 100 μV/K in size, so the carriers' own conduction of heat would leave a poor thermoelectric."]}, "run_times": {"this_property": ["Our DFT code, r²SCAN single point, 2 runs (8 atoms): 6 s (60 k-points) and 20 s (495 k-points) on 4 vCPUs (AMD EPYC).", "Our DFT code, r²SCAN single point with band energies, 7 runs (8 atoms): from 11 s (243 k-points, bands at 182 k-points) to 22 s (200 k-points, bands at 126 k-points) on 16 vCPUs (Intel Xeon), summing to 2.0 min.", "Our DFT code, r²SCAN single point with band energies, 5 runs (8 atoms, 200 k-points): from 13 s (bands at 12 k-points) to 53 s (bands at 74 k-points) on 4 vCPUs, summing to 2.5 min.", "Gaussian-process model of a hybrid's correction to the bands, 5 runs: 1 to 2 s each on 4 vCPUs (AMD EPYC), summing to 7 s.", "Our DFT code, HSE06 single point with band energies, 4 runs (8 atoms, 30 k-points, light settings): from 3.7 min to 5.7 min (both of those: bands at 20 k-points) on 16 vCPUs (Intel Xeon), summing to 17 min.", "BoltzTraP2, band interpolation and Boltzmann transport (8 atoms, 22 bands, 810 irreducible k-points): 43 s on 4 vCPUs (AMD EPYC).", "BoltzTraP2, band interpolation and search for valleys (8 atoms, 22 bands, 810 irreducible k-points): 27 s on 4 vCPUs (AMD EPYC).", "Together these used 5.4 vCPU-hours."]}}